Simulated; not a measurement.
{"reaction": "VH4 → VH3 + H", "what": "Loss of H from vanadium tetrahydride as a radical, in the gas", "about": "Each species is calculated as one uncharged molecule in vacuum, in its lowest form found, whatever its form in a real solid, liquid or vapour. Molecules are chosen to fill series, and some have never been made.", "series": ["Loss of H from MH4 as a radical, in the gas", "Loss of X from VX4 as a radical, in the gas"], "method": {"program": "The DFT code, in Gaussian basis sets, with all electrons and scalar relativity (X2C).", "structures": "Shapes, conformers and spins were searched with the learned potential OrbMol-v2. The lowest few of each spin were then relaxed in PBE0-D3(BJ), which also gave the harmonic vibrations. That used x2c-TZVPPall on C and H, and the energies' basis on other atoms.", "energies": "Single points on those structures, each with a search for lower electronic states, in x2c-TZVPPall (quadruple zeta from K on) with added diffuse functions, and with no counterpoise correction. Open shells are unrestricted, and so is a singlet where that lowers it. Each species has the spin that is lowest in ωB97M-V, which is the main method. ωB97M(2) is a double hybrid. Its second-order term can fail badly for a partly filled d shell, above all in the first row.", "CCSD(T)": "On restricted Hartree–Fock orbitals, in x2c-TZVPPall, plus MP2's change on going to x2c-QZVPPall with added diffuse functions. Hf to Hg instead have cc-pwCVTZ-PP and cc-pwCVQZ-PP, with core potentials. The valence is correlated, with any shells just under it, and the rest is frozen. It isn't extrapolated to a complete basis.", "thermal_terms": "An ideal gas at 1 bar, of rigid rotors with PBE0-D3(BJ)'s unscaled harmonic vibrations. The entropy of modes under about 100 cm⁻¹ is damped by Grimme's formula. Only one conformer counts, so entropies and free energies of floppy molecules are rough. All the methods share these terms, and the spin–orbit shift.", "charges_and_bond_orders": "Intrinsic charges and spin populations come from the DFT code's own form of intrinsic atomic orbitals, and bond orders are Wiberg–Mayer indices in similar orbitals.", "spin_orbit_coupling": "Only degenerate radicals' first-order lowering is counted, from their PBE0 orbitals, or for a free atom from the DFT code's built-in PBE atom."}, "check_against_measurements": "This reaction counts as unchecked, as the check had too few cases like it. On 30 measured transition metals' bond enthalpies (nearly all to F, Cl or methyl, and none of them to Zr or Hf), ωB97M-V is off by a mean of 18 kJ/mol (4.8%), and passes the marks that were set beforehand.", "check_of_the_search": "Of 139 random reactions that were searched again, with 2.5 times the effort and other random starts, 0 of 263 species and 2 of 32 saddles came out over 4 kJ/mol lower. The largest fall in a barrier was 41 kJ/mol (13%). The reaction enthalpies moved by a mean of 0.1 kJ/mol (0.04%). That leaves out 1 whose repeat hadn't ended.", "doubts": ["Some of these results are doubtful; see the notes after them."], "products_less_reactants": {"enthalpy_at_298_K_kJ_per_mol": {"ωB97M-V": 161.0, "PBE0-D3(BJ)": 155.7, "r²SCAN-D4": 178.4, "ωB97M(2)": 171.9, "CCSD(T)": 178.0}, "agreement": "The 5 values agree on its sign. They span 23 kJ/mol, or 14% of ωB97M-V's.", "its_parts_kJ_per_mol": {"ωB97M-V electronic energy": 173.6, "spin–orbit shift": 0.0, "PBE0-D3(BJ) zero-point energy": -17.8, "heating to 298 K": 5.2}, "PBE0-D3(BJ)_entropy_at_298_K_J_per_mol_K": 112, "ωB97M-V_Gibbs_energy_at_1_bar_kJ_per_mol": {"298 K": 128, "500 K": 105, "700 K": 83}, "D3(BJ)_dispersion's_part_of_PBE0's_value_kJ_per_mol": 1.3}, "the_broken_bond_in_PBE0-D3(BJ)": {"ligand": "H", "distances_Å": {"V–H": 1.635}, "bond_order": 0.91, "relaxed_force_constant_N_per_m": 189, "ligand's_intrinsic_charge_e": -0.27, "ligand's_Bader_charge_e": -0.41, "electronic_energy_to_part_the_unrelaxed_fragments_kJ_per_mol": 182, "their_relaxation_afterwards_kJ_per_mol": {"the rest": -13, "the ligand": 0}}, "ceilings_on_the_rate": {"method": "A rough ceiling, as no path was searched: the equilibrium constant, times the rate at which the two products would rejoin if every collision of hard spheres 5 Å across did so, and at most kT/h. A barrier to rejoining, a change of spin or the need to line up makes the real rate lower, perhaps by powers of ten. It's the forward rate alone, in the high-pressure limit, so a small molecule at a reactor's pressure can be far slower, and a surface far faster. The rates aren't checked against measurements, and an error of 10 kJ/mol changes one 8-fold at 300 °C. The methods share their entropies, whose error can be tenfold too, and isn't in the spread.", "200 °C": {"log10_of_the_rate_per_s": {"ωB97M-V": -1.4, "PBE0-D3(BJ)": -0.8, "r²SCAN-D4": -3.3, "ωB97M(2)": -2.6, "CCSD(T)": -3.2}, "spread_across_methods_in_powers_of_ten": 2.5, "in_ωB97M-V": {"set_by": "the products' parting", "ΔH_kJ_per_mol": 162, "log10_of_the_prefactor_of_exp(−ΔH/RT)_per_s": 16.5}}, "300 °C": {"log10_of_the_rate_per_s": {"ωB97M-V": 1.7, "PBE0-D3(BJ)": 2.2, "r²SCAN-D4": 0.1, "ωB97M(2)": 0.7, "CCSD(T)": 0.1}, "spread_across_methods_in_powers_of_ten": 2.1, "in_ωB97M-V": {"set_by": "the products' parting", "ΔH_kJ_per_mol": 163, "log10_of_the_prefactor_of_exp(−ΔH/RT)_per_s": 16.5}}, "400 °C": {"log10_of_the_rate_per_s": {"ωB97M-V": 3.8, "PBE0-D3(BJ)": 4.3, "r²SCAN-D4": 2.5, "ωB97M(2)": 3.0, "CCSD(T)": 2.5}, "spread_across_methods_in_powers_of_ten": 1.8, "in_ωB97M-V": {"set_by": "the products' parting", "ΔH_kJ_per_mol": 163, "log10_of_the_prefactor_of_exp(−ΔH/RT)_per_s": 16.5}}}, "species": [{"species": "VH4", "name": "vanadium tetrahydride", "formula": "H4V", "spin": "doublet", "⟨S²⟩_in_ωB97M-V": 0.78, "starts_relaxed": {"by the learned potential": 16, "by DFT, until clearly higher": 6}, "in_PBE0-D3(BJ)": {"bonds_to_the_centre": [{"ligand": "H", "count": 4, "distances_Å": {"V–H": 1.635}, "bond_order": 0.91, "relaxed_force_constant_N_per_m": 189, "ligand's_intrinsic_charge_e": -0.27}], "angles_degrees": {"H–V–H": [103, 113]}, "centre's_charge_e": {"intrinsic": 1.09, "Bader": 1.66}, "centre's_intrinsic_spin_population": 1.32, "dipole_moment_D": 0.0, "highest_filled_level_eV": -8.0, "orbital_gap_eV": 4.41, "zero_point_energy_kJ_per_mol": 57.8, "entropy_at_298_K_J_per_mol_K": 241, "strongest_harmonic_infrared_bands_[cm⁻¹,km/mol]": [[207, 108], [482, 330], [1807, 640], [1825, 358]], "atoms_Å": "V 0.000 0.000 0.000; H 0.727 -1.411 -0.391; H 1.052 1.246 0.106; H -0.686 -0.030 1.484; H -1.093 0.195 -1.200"}}, {"species": "VH3", "name": "vanadium trihydride", "formula": "H3V", "spin": "triplet", "⟨S²⟩_in_ωB97M-V": 2.052, "spins_tried": ["singlet", "triplet"], "electronic_energies_of_other_low_spins_over_this_one_kJ_per_mol": {"broken-symmetry singlet (a mixture of spins, with ⟨S²⟩ = 1.00 in ωB97M-V)": {"ωB97M-V": 54.2, "PBE0-D3(BJ)": 54.6, "r²SCAN-D4": 62.1, "ωB97M(2)": 52.6}}, "starts_relaxed": {"by the learned potential": 22, "by DFT, until clearly higher": 10}, "in_PBE0-D3(BJ)": {"bonds_to_the_centre": [{"ligand": "H", "count": 3, "distances_Å": {"V–H": 1.673}, "bond_order": 0.86, "relaxed_force_constant_N_per_m": 173, "ligand's_intrinsic_charge_e": -0.36}], "angles_degrees": {"H–V–H": [120]}, "centre's_charge_e": {"intrinsic": 1.08, "Bader": 1.5}, "centre's_intrinsic_spin_population": 2.35, "dipole_moment_D": 0.01, "highest_filled_level_eV": -7.7, "orbital_gap_eV": 4.82, "zero_point_energy_kJ_per_mol": 39.9, "entropy_at_298_K_J_per_mol_K": 238, "strongest_harmonic_infrared_bands_[cm⁻¹,km/mol]": [[695, 125], [1715, 1011]], "atoms_Å": "V 0.000 0.000 0.000; H 0.375 -1.627 0.091; H -1.521 0.481 -0.505; H 1.144 1.146 0.420"}}, {"species": "H", "name": "hydrogen atom", "formula": "H", "smiles": "[H]", "spin": "doublet", "⟨S²⟩_in_ωB97M-V": 0.75}], "notes_on_the_results": {"doubts": ["CCSD(T) is unsure for VH4, whose T1 diagnostic is 0.046.", "CCSD(T) is unsure for VH3, whose T1 diagnostic is 0.048."]}, "run_times": ["search over shapes, conformers and spins, with the learned potential OrbMol-v2, 2 runs (4 to 5 atoms): 20 to 21 s each on 4 vCPUs (AMD EPYC).", "PBE0-D3(BJ) relaxations and vibrations, in the DFT code, 3 runs (1 to 5 atoms): 4 to 752 s each on 4 vCPUs (AMD EPYC, Intel Xeon).", "single points in four functionals, with PBE0's charges and bond orders, in the DFT code, 4 runs (1 to 5 atoms): 7 to 143 s each on 4 vCPUs (AMD EPYC, Intel Xeon).", "CCSD(T) in a triple-zeta basis, and MP2 in a quadruple-zeta one, in the DFT code, 3 runs (1 to 5 atoms): 2 to 35 s each on 4 vCPUs (AMD EPYC).", "PBE0-D3(BJ) single points of the two unrelaxed fragments, in the DFT code (4 atoms): 7 s on 4 vCPUs (AMD EPYC)."]}